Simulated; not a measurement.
{"formula": "Ba2Pd2Al", "space_group": "C2/c", "property": "electric field gradients and quadrupole couplings", "method": {"name": "r²SCAN", "program": "our DFT code", "known_error": "In our tests on 74 crystals, 83 quadrupole couplings of various elements lay typically 10% from the measured ones, and within 25% four times in five, though small ones can be far off."}, "notes": ["The gradients are for atoms at rest. Vzz is the tensor's principal value of largest size. A coupling is the size of eQVzz/h, for the isotope's tabulated quadrupole moment Q (Stone, IAEA, INDC(NDS)-0833, 2021).", "The gradient at Pd is what is left of large parts that cancel. In our repeats of gradients over 0.3 × 10²¹ V/m² that passed our other checks, our DFT code's and VASP's sizes differed by over a quarter at 3 of 36 sites of Pd and 12 of 55 of Pt."], "caution": "Some of these results are doubtful; see the notes after them.", "values": {"sites": {"Ba": {"Vzz_1e21_V_per_m2": -11.3, "asymmetry": 0.79, "isotope": "137Ba", "quadrupole_coupling_size_MHz": 64.4, "highest_NQR_line_MHz": 35.3}, "Pd": {"Vzz_1e21_V_per_m2": 10.6, "asymmetry": 0.38, "isotope": "105Pd", "quadrupole_coupling_size_MHz": 168, "highest_NQR_line_MHz": 49.2}, "Al": {"Vzz_1e21_V_per_m2": -1.12, "asymmetry": 0.6, "Vzz_axis": "towards a neighbouring Pd", "isotope": "27Al", "quadrupole_coupling_size_MHz": 3.98, "highest_NQR_line_MHz": 1.12}}}, "structure": {"cell": {"a": 10.845, "b": 6.369, "c": 8.095, "beta": 103.2}, "sites": [["Ba", "8f", 0.1509, 0.1268, 0.1477], ["Pd", "8f", 0.1165, 0.3774, 0.5073], ["Al", "4e", 0, 0.6019, 0.25]], "relaxed_in": "r²SCAN", "starting_structure": "a calculated one from the Alexandria database"}, "ground_state": {"method": "r²SCAN", "program": "our DFT code", "energy_above_hull_meV_per_atom": 29, "magnetic_order": "none"}, "notes_on_the_results": {"notes": ["By Löwdin's projections, Al's p orbital along the axis of Vzz holds 0.74 electrons, and the two across it 0.72 each on average. These counts move charge from anions to cations, so they compare only between sites with like neighbours, and to about 0.03 electron. In our tests an imbalance of under 0.2 electron followed the gradient poorly.", "At Ba and Pd, a coarser mesh of k-points may change the gradient by up to a quarter, or by 0.04 × 10²¹ V/m² where it is small.", "The remaining notes are on the crystal's structure and ground state.", "Another structure of this formula, one from Alexandria in space group R-3m, lies 17 meV per atom below the crystal."]}, "run_times": {"this_property": ["Our DFT code, r²SCAN single point with electric field gradients, 2 runs (10 atoms): 33 s (700 k-points) and 62 s (1,521 k-points) on 16 vCPUs (Intel Xeon).", "Our DFT code, r²SCAN single point (10 atoms, 384 k-points): 25 s on 16 vCPUs (Intel Xeon).", "Together these used 32 vCPU-minutes."]}}